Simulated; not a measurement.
{"material": "amorphous SiO₂/largely crystalline HfO₂ with an oxide layer of 50% In and 50% Sn", "family": "dipole layers between amorphous silica and largely crystalline hafnia", "design": {"dopant": "Sn", "codopant": "In", "share": 50}, "added_cations_1e14_per_cm2": {"In": 3.63, "Sn": 3.63}, "method": "Learned potentials made this structure. NEP89 quenched the two films, and PET-MAD relaxed them, and then, with every mass set to 25 u, melted the middle of the stack at 5000 K, held it at 3200 K for 4.5 ps, cooled it to 1400 K in 9 ps and then to 100 K, and relaxed it. r²SCAN at 500 eV (PAW, Γ point, dipole correction) then relaxed it for up to 12 steps, towards 0.12 eV/Å. Atoms tagged 0 stayed where the potentials put them, and those tagged 2 moved as one body. The undoped stacks' and crystalline oxides' values were calculated beforehand in the DFT code, with the same PAW files. A threshold shift is the vacuum step of a blank, which is the same stack with a layer of HfO₂, less this stack's.", "check_against_measurements": "This method missed its check: for six elements, differences between mean shifts were 0.32 V off, where 0.25 was allowed and predicting no change gives 0.44. That supports a large change's direction, and not its size. The other quantities are unchecked. No measured shift was compared for In. No measured shift was compared for Sn.", "limits": "There is no silicon channel, gate metal or fixed charge, and the layer was put at the interface by hand. The potentials have no explicit long-range electrostatics. PET-MAD's energies favour large dipoles more than r²SCAN's do, so it probably exaggerates differences between layers. The slab's free faces can set its gap. The melt's height is fixed by an assumed volume for each oxide, which the added thickness mostly repeats.", "note": "This is one small glass. Its step scatters from glass to glass by 0.6 to 1.2 V, depending on the layer, so only the mean of many is a prediction. A state's shares are as the DFT code divides it among the atoms, and another division would give other shares.", "zero_of_the_shifts": "The blank only adds HfO₂ to HfO₂, which should shift nothing, yet its vacuum step lies 0.26 ± 0.05 V from that of the stack with no layer, for an unknown cause. So the zero of these shifts is unsure by about that much, and those from the blank were mostly more negative than the measured ones. This layer's mean shift is negative from the blank and positive from the stack with no layer, so the calculation doesn't show which way it moves a threshold.", "threshold_shift_of_all_cells_V": {"mean": -0.106, "standard_error": 0.069, "cells": 125, "mean_from_the_stack_with_no_layer": 0.149}, "r2SCAN": {"vacuum_step_hafnia_less_silica_eV": -2.123, "slab_gap_eV": 2.437, "highest_filled_state_shares": {"O": 0.96, "Si": 0.01, "Hf": 0.0, "In": 0.01, "Sn": 0.01}, "lowest_empty_state_shares": {"O": 0.51, "Si": 0.02, "Hf": 0.04, "In": 0.31, "Sn": 0.12}, "threshold_shift_V": 0.695, "largest_force_left_eV_per_angstrom": 0.458, "dopants": {"In": {"effective_coordination_number": 4.65, "oxygen_bond_angstrom": 2.118, "share_of_its_oxygens_on_Si": 0.21, "share_of_its_oxygens_on_Hf": 0.58}, "Sn": {"effective_coordination_number": 5.26, "oxygen_bond_angstrom": 2.052, "share_of_its_oxygens_on_Si": 0.42, "share_of_its_oxygens_on_Hf": 0.47}}, "Si_O_Si_bridges": 41, "oxygens_on_one_Si": 14, "O_O_bonds": 0}, "structure_from_the_learned_potentials": {"cell_angstrom": [10.5, 10.5, 29.0], "elements": "O Si Si Si O O O Si O O O Si Si O Si O Si Si Si O Si O O Si O O O Si Si O O O O O Si O O Si O O Si O O O O Si O O Si O O O O Si O Si O O O Si Si O O Si O O O O O O O O O O O O O O O Hf O O O Hf O O O Hf O O Hf O Hf O O O O Hf O O O Hf O O Hf O O Hf Hf Hf O O O Hf O Hf O O O O O Hf Hf Hf Hf O O O Hf Hf O O Hf O O O Hf Hf Hf O Hf O O O O O O O In Sn In O Sn O O In O In O O O O Sn O O Sn", "tags": "0011110000011011100100011010011000111010011111001101010011111000110111101221211111121212122121112112222112212112212122121212211112221222112122211111111111111111111111", "positions_angstrom": [[3.377, 3.662, 5.833], [4.443, 4.417, 6.817], [7.266, 6.689, 8.929], [2.485, 5.86, 14.733], [7.524, 6.542, 12.622], [9.528, 6.133, 10.962], [4.053, 10.207, 8.282], [3.452, 9.07, 7.279], [10.32, 10.194, 5.647], [0.429, 7.787, 6.93], [9.6, 4.135, 7.145], [6.018, 6.646, 13.192], [4.881, 10.043, 9.723], [0.727, 4.237, 5.19], [4.488, 4.125, 12.862], [3.258, 9.858, 13.789], [9.682, 7.662, 10.41], [1.226, 7.245, 8.279], [0.24, 4.218, 8.263], [4.829, 6.917, 12.165], [5.361, 7.169, 6.762], [0.87, 9.965, 8.102], [9.397, 2.346, 5.156], [7.832, 0.319, 10.328], [0.927, 1.256, 9.86], [4.699, 8.564, 6.375], [4.822, 2.633, 13.322], [9.644, 3.925, 5.558], [10.428, 0.563, 8.777], [2.357, 7.785, 11.835], [9.159, 10.338, 9.475], [4.219, 6.012, 6.694], [7.773, 5.666, 7.789], [6.551, 6.678, 5.77], [1.483, 2.196, 11.08], [4.575, 4.14, 11.236], [9.961, 3.758, 9.593], [0.819, 9.331, 6.602], [3.223, 4.84, 13.623], [2.749, 7.837, 8.117], [1.814, 3.294, 6.036], [8.368, 7.793, 9.422], [0.038, 2.622, 11.78], [8.286, 5.604, 16.12], [5.794, 5.0, 13.552], [3.692, 7.338, 11.056], [6.019, 4.172, 6.425], [0.948, 5.666, 8.375], [5.11, 9.535, 17.918], [4.469, 0.62, 10.854], [9.992, 1.498, 7.524], [7.694, 10.239, 11.804], [1.41, 1.772, 5.626], [3.593, 4.388, 9.923], [2.364, 9.515, 6.151], [7.235, 5.285, 6.28], [4.441, 8.567, 10.291], [2.327, 1.523, 12.294], [0.555, 7.841, 9.613], [9.244, 3.055, 10.882], [8.074, 5.6, 11.421], [4.112, 3.984, 8.342], [5.928, 7.349, 8.289], [10.37, 1.303, 5.942], [6.971, 5.763, 10.229], [3.323, 7.233, 14.955], [1.483, 3.366, 7.634], [6.487, 10.349, 9.489], [6.004, 7.628, 14.462], [8.322, 4.057, 11.785], [3.382, 6.022, 10.089], [8.346, 4.826, 5.163], [2.671, 2.249, 15.176], [3.396, 5.31, 22.026], [10.394, 0.059, 22.023], [8.703, 9.169, 20.003], [6.894, 7.837, 21.836], [3.746, 4.234, 18.4], [5.712, 2.702, 15.913], [3.102, 7.906, 19.745], [5.141, 7.011, 20.01], [1.742, 1.353, 20.128], [6.475, 4.431, 18.613], [10.395, 3.836, 23.412], [1.553, 6.625, 20.21], [8.644, 2.542, 23.784], [4.94, 5.14, 16.227], [1.645, 1.172, 22.306], [6.382, 9.637, 18.93], [5.144, 7.794, 23.792], [3.396, 3.834, 23.409], [7.584, 9.701, 16.576], [5.147, 1.171, 22.306], [8.623, 6.594, 20.185], [0.115, 3.762, 17.909], [4.991, 8.102, 17.126], [3.394, 2.583, 21.823], [8.583, 10.454, 18.383], [5.162, 1.884, 20.088], [1.649, 4.982, 23.843], [3.395, 0.056, 22.02], [8.645, 6.428, 22.323], [1.644, 2.542, 23.777], [1.621, 3.908, 19.904], [1.571, 5.162, 18.293], [8.645, 10.239, 23.84], [10.396, 5.312, 22.031], [7.093, 7.925, 19.805], [10.394, 9.091, 23.419], [4.485, 8.837, 15.137], [2.059, 9.986, 16.389], [5.145, 2.541, 23.778], [10.388, 2.587, 21.825], [5.102, 5.945, 18.003], [5.146, 4.981, 23.842], [10.286, 7.823, 19.584], [10.386, 7.838, 21.837], [8.642, 7.796, 23.798], [3.776, 9.686, 18.861], [6.894, 2.585, 21.824], [2.287, 4.944, 16.128], [8.644, 1.175, 22.309], [7.011, 2.639, 19.535], [5.147, 6.423, 22.32], [6.896, 3.834, 23.411], [3.141, 6.665, 18.223], [7.364, 1.559, 17.816], [9.534, 8.635, 17.745], [3.698, 3.269, 16.409], [3.395, 9.09, 23.415], [6.897, 5.31, 22.028], [1.646, 10.237, 23.837], [10.433, 2.61, 19.559], [5.144, 10.237, 23.838], [1.642, 7.795, 23.79], [8.647, 4.983, 23.844], [3.304, 2.699, 19.721], [1.864, 0.16, 18.166], [6.895, 9.089, 23.418], [8.747, 3.768, 19.757], [1.645, 6.424, 22.32], [6.896, 0.057, 22.023], [3.393, 7.835, 21.835], [8.599, 1.315, 20.112], [3.02, 1.876, 17.867], [9.859, 8.494, 11.794], [4.984, 0.026, 16.641], [9.058, 8.185, 14.528], [1.723, 0.589, 14.628], [0.83, 8.058, 13.089], [8.728, 10.019, 13.535], [2.294, 3.458, 10.343], [8.331, 7.8, 16.295], [8.304, 1.204, 14.698], [5.647, 10.471, 14.155], [8.629, 5.179, 18.261], [7.141, 6.971, 17.972], [6.725, 4.451, 15.458], [1.41, 9.058, 19.397], [1.048, 6.39, 14.131], [10.42, 0.887, 18.236], [0.392, 9.929, 13.664], [4.264, 0.814, 12.783], [8.174, 1.936, 10.401], [10.439, 6.333, 18.197], [6.675, 0.902, 15.752]]}, "structure_after_r2SCAN": {"cell_angstrom": [10.5, 10.5, 29.0], "elements": "O Si Si Si O O O Si O O O Si Si O Si O Si Si Si O Si O O Si O O O Si Si O O O O O Si O O Si O O Si O O O O Si O O Si O O O O Si O Si O O O Si Si O O Si O O O O O O O O O O O O O O O Hf O O O Hf O O O Hf O O Hf O Hf O O O O Hf O O O Hf O O Hf O O Hf Hf Hf O O O Hf O Hf O O O O O Hf Hf Hf Hf O O O Hf Hf O O Hf O O O Hf Hf Hf O Hf O O O O O O O In Sn In O Sn O O In O In O O O O Sn O O Sn", "tags": "0011110000011011100100011010011000111010011111001101010011111000110111101221211111121212122121112112222112212112212122121212211112221222112122211111111111111111111111", "positions_angstrom": [[3.377, 3.662, 5.833], [4.443, 4.417, 6.817], [7.258, 6.687, 8.908], [2.54, 5.658, 14.454], [7.564, 6.598, 12.536], [9.557, 6.155, 10.918], [4.053, 10.207, 8.282], [3.452, 9.07, 7.279], [10.32, 10.194, 5.647], [0.429, 7.787, 6.93], [9.6, 4.135, 7.145], [6.063, 6.645, 13.127], [4.89, 10.048, 9.686], [0.727, 4.237, 5.19], [4.608, 4.056, 12.623], [3.292, 9.743, 13.432], [9.664, 7.68, 10.327], [1.226, 7.245, 8.279], [0.24, 4.218, 8.263], [4.826, 7.073, 12.221], [5.361, 7.169, 6.762], [0.87, 9.965, 8.102], [9.397, 2.346, 5.156], [7.799, 0.303, 10.251], [0.918, 1.292, 9.825], [4.699, 8.564, 6.375], [5.046, 2.597, 13.104], [9.644, 3.925, 5.558], [10.428, 0.563, 8.777], [2.241, 7.655, 11.858], [9.159, 10.334, 9.456], [4.219, 6.012, 6.694], [7.773, 5.666, 7.789], [6.551, 6.678, 5.77], [1.482, 2.239, 11.023], [4.682, 4.072, 11.022], [9.943, 3.756, 9.586], [0.819, 9.331, 6.602], [3.281, 4.698, 13.316], [2.749, 7.837, 8.117], [1.814, 3.294, 6.036], [8.359, 7.8, 9.357], [0.05, 2.629, 11.768], [8.35, 5.334, 15.634], [5.873, 4.972, 13.27], [3.632, 7.374, 11.096], [6.019, 4.172, 6.425], [0.948, 5.666, 8.375], [5.16, 9.367, 17.658], [4.564, 0.718, 10.741], [9.992, 1.498, 7.524], [7.59, 10.153, 11.688], [1.41, 1.772, 5.626], [3.583, 4.419, 9.864], [2.364, 9.515, 6.151], [7.235, 5.285, 6.28], [4.352, 8.63, 10.332], [2.359, 1.503, 12.167], [0.557, 7.863, 9.588], [9.245, 3.039, 10.874], [8.106, 5.607, 11.374], [4.112, 3.984, 8.342], [5.928, 7.349, 8.289], [10.37, 1.303, 5.942], [6.986, 5.76, 10.209], [3.371, 7.026, 14.706], [1.483, 3.366, 7.634], [6.492, 10.312, 9.377], [6.175, 7.484, 14.52], [8.348, 4.073, 11.778], [3.414, 6.046, 10.114], [8.346, 4.826, 5.163], [3.003, 1.941, 14.719], [3.472, 4.972, 21.508], [10.471, -0.279, 21.505], [8.82, 8.863, 19.582], [6.971, 7.5, 21.318], [3.914, 3.933, 18.019], [5.817, 2.466, 15.648], [3.198, 7.59, 19.221], [5.229, 6.688, 19.543], [1.814, 0.999, 19.62], [6.622, 4.125, 18.103], [10.472, 3.498, 22.894], [1.643, 6.311, 19.709], [8.72, 2.205, 23.265], [5.041, 4.872, 15.786], [1.722, 0.835, 21.788], [6.517, 9.393, 18.546], [5.221, 7.457, 23.273], [3.472, 3.497, 22.89], [7.696, 9.478, 16.078], [5.223, 0.834, 21.788], [8.693, 6.259, 19.65], [0.147, 3.446, 17.424], [4.922, 7.94, 16.916], [3.47, 2.246, 21.304], [8.682, 10.114, 17.914], [5.251, 1.572, 19.57], [1.726, 4.645, 23.324], [3.472, -0.281, 21.502], [8.722, 6.09, 21.805], [1.721, 2.204, 23.258], [1.683, 3.562, 19.413], [1.644, 4.854, 17.851], [8.722, 9.901, 23.322], [10.472, 4.974, 21.512], [7.204, 7.617, 19.298], [10.471, 8.754, 22.9], [4.303, 8.78, 14.942], [2.456, 9.646, 15.948], [5.222, 2.203, 23.26], [10.464, 2.25, 21.306], [5.192, 5.666, 17.556], [5.222, 4.644, 23.323], [10.355, 7.498, 19.087], [10.463, 7.501, 21.319], [8.719, 7.458, 23.28], [3.849, 9.527, 18.631], [6.97, 2.248, 21.305], [2.378, 4.632, 15.777], [8.721, 0.838, 21.79], [7.11, 2.352, 19.056], [5.224, 6.086, 21.801], [6.973, 3.497, 22.893], [3.201, 6.315, 17.745], [7.504, 1.266, 17.372], [9.382, 8.202, 17.316], [3.854, 3.039, 16.025], [3.472, 8.753, 22.897], [6.974, 4.973, 21.51], [1.723, 9.9, 23.318], [10.499, 2.275, 19.052], [5.221, 9.9, 23.319], [1.719, 7.458, 23.272], [8.724, 4.646, 23.326], [3.393, 2.383, 19.233], [1.97, -0.139, 17.721], [6.972, 8.752, 22.899], [8.846, 3.461, 19.296], [1.722, 6.087, 21.802], [6.973, -0.28, 21.505], [3.47, 7.498, 21.316], [8.711, 0.999, 19.61], [3.032, 1.621, 17.387], [9.821, 8.544, 11.678], [5.076, -0.124, 16.413], [9.262, 7.973, 14.193], [1.768, 0.475, 14.249], [0.614, 7.833, 13.074], [8.776, 9.918, 13.302], [2.271, 3.525, 10.328], [8.137, 7.489, 15.75], [8.3, 1.159, 14.342], [5.63, 10.302, 13.936], [8.75, 4.846, 17.738], [7.097, 6.679, 17.455], [6.85, 4.112, 15.007], [1.482, 8.691, 18.788], [1.047, 6.13, 13.979], [10.529, 0.528, 17.684], [0.384, 9.788, 13.578], [4.32, 0.803, 12.656], [8.174, 1.913, 10.415], [10.541, 6.016, 17.707], [6.741, 0.685, 15.432]]}, "run_times": ["melt and quench of 2 cells with the learned potential PET-MAD, 64 runs (166 atoms): 2,500 to 6,075 s each on 4 vCPUs (AMD EPYC, Intel Xeon).", "r²SCAN relaxation, 127 runs (166 atoms): 131 to 1,155 s each on 16 vCPUs (AMD EPYC, Intel Xeon).", "HSE06 single point, 4 runs (166 atoms): 437 to 1,219 s each on 16 vCPUs (AMD EPYC, Intel Xeon)."]}